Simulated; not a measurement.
{"formula": "Nb4ZnC2As", "space_group": "P-6m2", "property": "orbital make-up of the electronic states", "method": {"name": "r²SCAN, with Löwdin's projections of the states", "program": "our DFT code", "known_error": "In our tests on 61 crystals, our DFT code and VASP agreed within 0.05 eV on a centre and 1 point on a share nine times in ten, but another choice of orbitals often changes a share by 10 to 60% of itself, and typically moves a centre by 0.1 eV, or by 0.3 for an early metal's d and 0.7 for a metal's p."}, "notes": ["Our DFT code projects the states on free atoms' orbitals, made orthogonal by Löwdin's method, and our own script averages over energy, so counts and shares are approximate.", "A shell's centre is the mean energy of the middle 80% of its filled states, over all its element's atoms, and its marks are the means around their 10% and 90% points. Its count includes its share of the bonds, so a formally empty shell has one too.", "In our tests against measurement (in arXiv:1505.05245 and arXiv:2007.11150), r²SCAN put the d states of Zn and Cd 1.6 to 3.2 eV too high.", "Energies are from the Fermi level, and states are counted down to −17 eV. A shell may have gaps between its marks, so its centre is a mean and needn't be a level. Weight in a distant band can pull a mark far out, and the centre too.", "Densities of states are of both spins, and are converged to about 5%, except beside narrow peaks and in dips. Those at the Fermi level are averaged over about 0.1 eV, so beside a steep edge they take in its tail.", "The rest of the states lies in shells that aren't named, such as most elements' outer s, or in no orbital, as between the atoms. Most metals' empty p shells aren't projected on, so their neighbours' counts and shares take in part of that weight."], "structure": {"cell": {"a": 3.25, "c": 12.641}, "sites": [["Nb", "2g", 0, 0, 0.3533], ["Nb", "2h", "1/3", "2/3", 0.1692], ["Zn", "1a", 0, 0, 0], ["C", "2i", "2/3", "1/3", 0.2568], ["As", "1d", "1/3", "2/3", 0.5]], "relaxed_in": "r²SCAN", "starting_structure": "a calculated one from the Open Quantum Materials Database"}, "values": {"filled_shells": {"Nb 4d": {"electrons_per_atom": 4.2, "centre_eV": -3.31, "lower_mark_eV": null, "upper_mark_eV": -0.7}, "Zn 3d": {"electrons_per_atom": 9.9, "centre_eV": -7.02, "lower_mark_eV": -7.2, "upper_mark_eV": -6.8}, "C 2p": {"electrons_per_atom": 3.2, "centre_eV": -4.64, "lower_mark_eV": -6.1, "upper_mark_eV": -3.2}, "As 4s": {"electrons_per_atom": 1.5, "centre_eV": -12.08, "lower_mark_eV": -13.4, "upper_mark_eV": -8.8}, "As 4p": {"electrons_per_atom": 3.6, "centre_eV": -4.18, "lower_mark_eV": -6.5, "upper_mark_eV": -1.6}}, "states_at_the_fermi_level_per_eV_per_atom": 0.33, "mean_states_per_eV_per_atom_in_ranges_from_the_fermi_level": {"−1.5 to 0 eV": 0.47, "−0.3 to 0 eV": 0.28, "0 to 0.3 eV": 0.38, "0 to 1.5 eV": 0.47}, "shares_at_the_fermi_level_percent": {"Nb 4d": 83, "C 2p": 5, "As 4p": 3, "As 4s": 1, "Zn 3d": 1, "the rest": 8}, "states_at_the_fermi_level_per_eV_per_atom_of_its_element": {"Nb 4d": 0.56, "Zn 3d": 0.016, "C 2p": 0.065, "As 4s": 0.024, "As 4p": 0.073}}, "ground_state": {"method": "r²SCAN", "program": "our DFT code", "energy_above_hull_meV_per_atom": 60, "magnetic_order": "none"}, "notes_on_the_results": {"notes": ["Part of Nb 4d lies far down, among the s bands, which pull its lower mark down to −8.2 eV, so that isn't given as a value.", "Within 1.5 eV of the Fermi level the density of states, per eV and atom and averaged over about 0.1 eV, is highest (0.93) at −1.25 eV. It stays above half of that from −1.63 to −0.88 eV, which reaches beyond those 1.5 eV. Within 1.5 eV of the Fermi level it is lowest (0.23) at −0.30 eV."]}, "run_times": {"this_property": ["Our DFT code, r²SCAN single point with density of states (8 atoms, 507 k-points, 3,174-point k-mesh for the density of states): 46 s on 4 vCPUs (AMD EPYC)."]}}